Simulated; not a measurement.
{"formula": "Sr2Nb2O7", "space_group": "Cmc2_1", "property": "barrier to an ion's migration", "of": {"ion": "O", "charge": -2, "mechanism": "vacancy", "path": "the easiest"}, "method": {"name": "a search for hops in the learned potential PET-MAD, which gave no path to be calculated in r²SCAN", "program": "UPET 0.3.1 and ASE 3.30", "known_error": "For doubly charged ions in crystals without moments we have compared only four barriers with measurements, which plain r²SCAN missed by 0.1 to 0.3 eV, three of them too low."}, "notes": ["Within one search, any second potential only recalculates the energies, with no atom moved, and its figures aren't given here.", "The remaining notes are on the crystal's structure and ground state.", "In a wide-gap oxide of Ti, V, Nb, Ta, Mo or W, the gap in r²SCAN is typically 0 to 15% below the measured edge of absorption, by our tests."], "values": {"barrier_eV": null}, "structure": {"cell": {"a": 3.961, "b": 26.878, "c": 5.736}, "sites": [["Sr", "4a", 0, 0.0515, 0], ["Sr", "4a", 0, 0.2078, 0.4339], ["Nb", "4a", 0, 0.3383, 0.4677], ["Nb", "4a", 0, 0.4418, 0.9989], ["O", "4a", 0, 0.0486, 0.5266], ["O", "4a", 0, 0.1508, 0.0029], ["O", "4a", 0, 0.2855, 0.6798], ["O", "4a", 0, 0.3001, 0.2057], ["O", "4a", 0, 0.3895, 0.7949], ["O", "4a", 0, 0.4073, 0.3028], ["O", "4a", 0, 0.4923, 0.7522]], "relaxed_in": "r²SCAN", "starting_structure": "a measured one from the Crystallography Open Database"}, "ground_state": {"method": "r²SCAN", "program": "dft", "energy_above_hull_meV_per_atom": 0, "magnetic_order": "none"}, "notes_on_the_results": {"notes": ["No barrier is given, since in the learned potential PET-MAD the atoms round the vacancy rearrange too far for it to be followed from site to site. That rests on structures that the potential relaxed and DFT didn't."]}, "run_times": {"this_property": ["The learned potential PET-MAD, relaxations and nudged elastic bands for a vacancy's hops, unfinished (87 atoms): 3.6 min on 16 vCPUs (Intel Xeon)."]}}